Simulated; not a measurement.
{"formula": "CaHgSi", "space_group": "Cmcm", "property": "optical response and colour of a metal", "method": {"name": "r²SCAN", "program": "dft", "known_error": "In our tests on 21 metals, its reflectance near 633 nm missed the measured one by 4 percentage points in the median, but by 19 to 28 in copper, TiN and AuAl₂, and in an earlier test by 38 in VN."}, "notes": ["The spectrum is that of independent particles, without local fields or spin–orbit coupling. The free electrons' damping isn't calculated, but taken as 0.1 eV. The transitions between bands are smeared by 0.1 eV, and their lifetimes, which would smooth peaks and dips, are left out.", "A reflectance is a flat surface's at normal incidence, and the colour is that of its mirror reflection in daylight. They and ε are means over polarisations. The film is free-standing and has that mean ε, and the sunlight is AM1.5G. The sphere is far smaller than the wavelength, and a value for a range is a mean over photon energy. The dip is the lowest clear local minimum from 390 to 750 nm, and its place is only rough.", "The lowest plasmon is taken as the first energy at which ε₁ rises through zero with an ε₂ under 2, or under 5 if that zero is sharp. The strongest peak of energy loss can lie far higher. Over 8 eV ε₁ often grazes zero, so the plasmon can be many eV wide, and another zero could have counted. Its energy hasn't been tested against measurement."], "caution": "The crystal's structure or ground state is in some doubt; see the notes after the results.", "structure": {"cell": {"a": 4.409, "b": 16.4, "c": 3.858}, "sites": [["Ca", "4c", 0, 0.0989, 0.25], ["Hg", "4c", 0, 0.288, 0.25], ["Si", "4c", 0, 0.4576, 0.25]], "relaxed_in": "r²SCAN", "starting_structure": "a calculated one from the Alexandria database"}, "values": {"unscreened_plasma_energy_of_free_electrons_eV": 4.72, "least_unscreened_plasma_energy_over_polarisations_eV": 3.26, "polarisation_of_plasmon_and_onset": "along c", "lowest_plasmon_eV": 11.78, "interband_onset_eV": null, "reflectance_percent": {"450 nm": 47, "550 nm": 43, "633 nm": 46, "650 nm": 46}, "permittivity_at_633_nm": {"ε1": 4.8, "ε2": 16}, "dip_in_reflectance": {"wavelength_nm": 550, "reflectance_percent": 43}, "interband_ε2": {"0.5 eV": 16, "0.75 eV": 16, "1 eV": 13, "1.25 eV": 13, "1.5 eV": 13, "2 eV": 16, "3 eV": 13, "5 eV": 5.9}, "colour_CIELAB": {"L*": 72, "a*": 2, "b*": -3, "C*": 4}, "sunlight_absorbed_by_an_opaque_piece_percent": 46, "daylight_through_a_10_nm_film_percent": 28, "width_of_hyperbolic_range_eV": 0.0, "absorption_of_a_small_sphere_in_water_um2_per_um3": {"400 to 700 nm": 17, "700 to 1350 nm": 8.7}, "mean_interband_ε2_from_800_to_2500_nm": 14}, "ground_state": {"method": "r²SCAN", "program": "dft", "energy_above_hull_meV_per_atom": 15, "magnetic_order": "none"}, "notes_on_the_results": {"notes": ["The free electrons' plasma energy is 4.72 eV (4.7 along a, 3.3 along b and 5.8 along c). The plasmon is given for light polarised along c, where the crystal conducts best. That polarisation's ε₁ first rises through zero at 1.69 eV, but with an ε₂ of 9.2 that is too damped to count as a plasmon. The lowest zero that is sharp, or has little loss, is the plasmon at 11.78 eV.", "Up to 8 eV, the mean ε₂ of the transitions between bands has a local peak of 16 at 2.4 eV. For light polarised along c, the ε₂ of the transitions between bands is already over 1 at 0.3 eV, the lowest energy that is looked at, so no onset is given. A clear window, in which it stays under 1 just above the plasmon, is looked for only where the plasmon lies under 5 eV.", "At 633 nm, by axis, ε is −2.2 + 7.9i along a, 14 + 30i along b and 3.0 + 9.0i along c. Depending on the polarisation, it reflects 45% along a, 56% along b and 35% along c, a contrast of 21 points.", "The absorption of a small sphere of it in water has no strong, clear peak between 0.5 and 5 eV, but rises to 86 μm² per μm³ by 5 eV. The sphere's plasmon needs ε₁ near −3.5 and a small ε₂.", "From 3.13 eV to 4.88 eV, ε₁ is negative for one polarisation and positive for another, and that is the widest of several such stretches. But to count as hyperbolic it has to be larger in size than ε₂ in both, and no such range is 0.05 eV wide. Within that stretch it comes nearest at 4.32 eV, where ε is 2.6 + 6.7i along a, −5.3 + 8.6i along b and −4.3 + 6.8i along c.", "The remaining notes are on the crystal's structure and ground state.", "Learned potentials relaxed some other structures of this formula and put them higher, and DFT didn't calculate them, so one may still be lower."]}, "run_times": {"this_property": ["r²SCAN single point with independent-particle optics (6 atoms, 432 k-points, 216-point k-mesh for the optics, 86 bands, k·p interpolation between the k-points): 50 s on 4 vCPUs (Intel Xeon)."]}}